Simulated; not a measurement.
{"formula": "Tl3PaU2Te6", "space_group": "C2/m", "property": "magnetic ground state among collinear orders", "method": {"name": "r²SCAN+rVV10", "program": "dft", "known_error": "On compounds of Ce, Yb and the actinides in our tests, it told rightly whether a magnet has a net moment or is an antiferromagnet in 29 of 41, and gave moments to 30 of 43 that have no magnetic order. Its competing phases and elements may have used any of our builds. Put on one zero, their energies agreed within 0.13 meV per atom in nine of ten, but about one magnetic run in fifty ended in another state."}, "notes": ["The moments are spins alone, and a site's is that within a sphere whose radius is about 0.4 of its atom's shortest bond.", "A label such as Te1 counts that element's sites, in the structure's order.", "The values with spin–orbit coupling rest on a further run, with no atom moved and the spins started along c. All the others leave it out. A small change in an actinide's spin doesn't show that the coupling matters little.", "Few compounds of Pa have been made, so a missing competing phase is likelier than usual.", "A partly filled 5f shell has several states in r²SCAN, and a calculation can end in one that is up to 0.1 eV per atom above the lowest, with another gap and another ranking of the magnetic orders. In our tests, r²SCAN's volumes for metals with moments on uranium, plutonium or americium ran from 6% too small to 15% too large.", "The moments on protactinium and uranium are the spins alone, without the orbital moment, which opposes the spin and is usually as large or larger. The real moments on protactinium and uranium, and their order, may be quite different, and in many such metals they vanish.", "DFT can miss strong correlation in the 5f bands of protactinium and uranium, so the real states at the Fermi level may be quite different.", "r²SCAN+rVV10 can give a metal moments that are too large, or that the real one lacks, and can choose the wrong order."], "caution": "Some of these results are doubtful; see the notes after them.", "values": {"magnetic_order": "antiferromagnetic", "kind_of_order_is_decided_in_this_method": false, "net_moment_μB_per_formula_unit": 0.0, "site_moments_μB": {"Pa": [1.39, -1.39], "U": [2.76, -2.76], "Te1": [0.04, -0.04], "Te2": [0.04, -0.04]}, "with_spin_orbit": {"sizes_of_spin_moments_μB": {"Pa": 1.26, "U": 2.62}}, "without_it_on_the_same_k_points": {"sizes_of_spin_moments_μB": {"Pa": 1.4, "U": 2.76}}, "list_of_orders": [{"order": "the ground state's order (spins opposed in none of the Pa–U pairs at 4.38 Å, none at 4.43 Å and all at 8.67 Å)", "energy_meV_per_magnetic_atom": -1.1}, {"order": "parallel spins", "energy_meV_per_magnetic_atom": 0}, {"order": "spins opposed in half of the Pa–U pairs at 4.38 Å, none at 4.43 Å and all at 8.67 Å", "energy_meV_per_magnetic_atom": 42}, {"order": "spins opposed in half of the Pa–U pairs at 4.38 Å, none at 4.43 Å and half at 8.67 Å", "energy_meV_per_magnetic_atom": 58}, {"order": "spins opposed in all of the Pa–U pairs at 4.38 Å, none at 4.43 Å and none at 8.67 Å", "energy_meV_per_magnetic_atom": 64}]}, "structure": {"cell": {"a": 7.581, "b": 13.248, "c": 8.69, "beta": 107.21}, "sites": [["Tl", "2a", 0, 0, 0], ["Tl", "4g", 0, 0.3318, 0], ["Pa", "2d", 0, 0.5, 0.5], ["U", "4h", 0, 0.1655, 0.5], ["Te", "4i", 0.2452, 0, 0.7249], ["Te", "8j", 0.2389, 0.3347, 0.7228]], "relaxed_in": "r²SCAN+rVV10", "starting_structure": "a calculated one from the Alexandria database"}, "ground_state": {"method": "r²SCAN+rVV10", "program": "dft", "energy_above_hull_meV_per_atom": 18}, "notes_on_the_results": {"notes": ["By their coarse meshes of k-points, the list's energies can be several meV off.", "The magnetic order is undecided, since the lowest states are too close to rank with confidence. One of them has a net moment of 8.0 μB per formula unit, and the values are for another. Spins are parallel out to 7.63 Å, and opposed in all of the Pa–U pairs at 8.67 Å and in all of the U–U pairs at 8.69 Å. The spins form alternating (001) layers, 8.3 Å apart.", "This is the lowest state found from 14 collinear starts. The list's distances and energies, per Pa or U atom, are from rougher runs with fewer k-points, on the structure relaxed from parallel spins. With the full k-points, and relaxed only where that promised a gain, this state lies 1.2 meV per Pa or U atom below parallel spins. Relaxing this order promised next to no gain, so its structure is the one to which the parallel start relaxed. The list leaves out further states, from +58 up.", "Spin–orbit coupling takes the ground state's density of states at the Fermi level from 0.26 to 0.36 per eV per atom."]}}